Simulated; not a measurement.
{"material": "amorphous Al₆₁Ca₁₇B₁₄Si₈ oxide", "nominal_atomic_percent": {"Al": 24.85, "B": 5.7, "Ca": 6.92, "O": 59.27, "Si": 3.26}, "how_its_cells_were_made": "The learned potential PET-MAD-S 1.6 cooled 6 melts of about 98 atoms (starting temperature 3500 to 4100 K) at 97 to 110 K/ps, with its pressure corrected to DFT's, to 45% of their starting temperature, and then to 300 K in a few ps. VASP, in r²SCAN+rVV10 without spin, then relaxed each glass's atoms and volume at 0 K. Springs kept the hot anions from pairing. So fast a quench leaves more disorder than a real glass has, and the composition may really crystallise or unmix.", "caution": "Some of these results are doubtful; see the notes after them.", "cells": 6, "density": {"method": "The volume that VASP's r²SCAN+rVV10 gave after the learned potential's quench.", "known_error": "It was 4% from the measured density (root mean square) in 45 oxide glasses and dense films.", "g_per_cm3": 2.82}, "thermal_conductivity": {"method": "Calculated by the harmonic theory of Allen and Feldman, in r²SCAN+rVV10 without spin, by our plane-wave PAW DFT code. That relaxed each cell's atoms again at its volume, to 0.003 eV/Å, and found its force constants by perturbation theory, at 500 eV and Γ. They were interpolated to 4×4×4 wavevectors, with the long-ranged forces of the Born charges. A mode's diffusivity sums its couplings to the others by the heat flux, and we gave that sum's delta function a Gaussian's standard deviation of 1.5 meV, which is four spacings of the lower half of the modes. The modes have Bose–Einstein statistics, and the structure is frozen at every temperature. Anharmonicity, the long free paths of sound waves, any electrons' heat and a film's interfaces are left out.", "known_error": "It usually reads low, and it failed its check on films. For about 55 bulk oxide glasses at room temperature, it gave a median 0.8 of the measured value, and 0.65 to 1.1 for eight in ten. About a quarter of those were measured as diffusivities, which we multiplied by our own heat capacities. For 19 oxide and nitride films the median was 0.8 too, but that range was 0.5 to 1.6, and it predicted the changes between one laboratory's films no better than assuming none. In–Zn and In–Ga–Zn oxides read 0.45 to 0.75, and no oxide of Hf or Zr could be checked. Other temperatures are nearly unchecked, and the cold values can be much lower still, as Si₃N₄'s was at 100 K.", "numerical_tests": "In tests on three to fourteen oxide cells each, other k-points, a higher cutoff or HSE06 moved the value at 300 K by under 2%. Twice the atoms moved Al₂O₃'s by 2%, and SiO₂'s by −1 ± 8%. VASP's force constants, with our own sum, agreed within 3% in two cells.", "cautions": ["Some of these results are doubtful; see the notes after them."], "at_300_k_w_per_m_k": 1.07, "its_standard_error_over_the_cells": 0.02, "by_cell_at_300_k_w_per_m_k": {"1": 1.01, "2": 1.05, "3": 1.18, "4": 1.08, "5": 1.03, "6": 1.06}, "thermal_diffusivity_at_300_k_mm2_per_s": 0.485, "by_temperature_w_per_m_k": {"100 K": 0.495, "150 K": 0.718, "200 K": 0.875, "250 K": 0.986, "300 K": 1.07, "400 K": 1.17, "500 K": 1.23, "600 K": 1.27}, "notes_on_the_results": {"cautions": ["In cell 1, some interpolated modes away from Γ are imaginary, and are left out."]}}, "minimum_thermal_conductivity": {"method": "Cahill and Pohl's formula, for comparison, with the speeds of sound from Voigt's averages of VASP's r²SCAN+rVV10 elastic constants. For those a learned potential proposed how the ions follow a strain.", "known_error": "For about 75 oxides and nitrides, the value at 300 K was a median 1.0 times the measured one, and 0.7 to 1.6 for eight in ten. Such cells' Young's moduli average about a fifth under the measured ones, so the speeds are probably a tenth low.", "longitudinal_and_transverse_speeds_km_per_s": [6.66, 3.66], "at_300_k_w_per_m_k": 1.2, "at_high_temperature_w_per_m_k": 1.5}, "thermodynamics": {"method": "Our harmonic sums over the same r²SCAN+rVV10 modes of our DFT code, at constant volume.", "known_error": "They weren't checked against measurements. They leave out anharmonicity, expansion, the glass transition and the configurational entropy.", "heat_capacity_j_per_g_k": {"100 K": 0.266, "150 K": 0.432, "200 K": 0.571, "250 K": 0.686, "300 K": 0.779, "400 K": 0.911, "500 K": 0.996, "600 K": 1.05}, "vibrational_entropy_at_300_k_j_per_k_and_mole_of_atoms": 14.6, "zero_point_energy_mev_per_atom": 93.4}, "vibrations": {"method": "Our sums over the same harmonic r²SCAN+rVV10 modes and Allen–Feldman diffusivities of our DFT code, with the cells pooled. A participation ratio is 1 where all atoms share a mode's energy equally.", "known_error": "They weren't checked against measurements. In four cells of various glasses, VASP's wavenumbers agreed within about 5 cm⁻¹ (root mean square). So small a cell describes the lowest band poorly, and overstates a localised mode's participation ratio.", "columns": ["per cent of the modes", "their mean diffusivity in mm²/s", "per cent of the conductivity at 300 K", "their mean participation ratio at Γ", "per cent of the infrared intensity at Γ, by the Born charges of every cell"], "by_wavenumber_per_cm": {"0 to 100": [4.2, 0.965, 13.0, 0.32, 0.5], "100 to 200": [13.3, 0.666, 27.2, 0.4, 2.4], "200 to 300": [15.1, 0.55, 23.8, 0.45, 5.3], "300 to 400": [13.0, 0.466, 15.5, 0.46, 7.6], "400 to 500": [10.4, 0.376, 8.7, 0.42, 7.0], "500 to 600": [8.1, 0.279, 4.2, 0.34, 7.6], "600 to 700": [10.0, 0.246, 3.7, 0.31, 15.6], "700 to 800": [8.3, 0.204, 2.1, 0.24, 13.3], "800 to 900": [6.3, 0.173, 1.0, 0.14, 11.9], "900 to 1000": [4.5, 0.141, 0.5, 0.09, 7.8], "1000 to 1100": [2.9, 0.099, 0.2, 0.06, 5.6], "1100 to 1200": [0.9, 0.047, 0.0, 0.04, 2.4], "1200 to 1300": [1.2, 0.093, 0.0, 0.04, 4.2], "1300 to 1400": [1.0, 0.073, 0.0, 0.03, 4.7], "1400 to 1500": [0.8, 0.093, 0.0, 0.03, 3.3], "1500 to 1600": [0.1, 0.04, 0.0, 0.03, 0.4], "2100 to 2200": [0.1, 0.014, 0.0, 0.02, 0.4]}}, "dielectric_response": {"method": "Perturbation theory in r²SCAN+rVV10 by our DFT code, on a shifted 2×2×2 mesh, with the ions' part from the harmonic modes at Γ. One soft mode can dominate that part in a cell, so these are medians over every cell.", "known_error": "These weren't themselves checked against measurements. In 356 oxide cells both constants were a median 2% above those of a method in VASP, whose static constant erred by about 25% against measured oxides. That one was 1.6 to 1.8 times too high for five of nine films with much La or Zr, and only 0.4 to 0.6 of the four highest measured constants, those of Nb₂O₅, SrTa₂O₆, LaLuO₃ and a bismuth borate.", "electronic_dielectric_constant": 2.66, "static_dielectric_constant": 7.88, "mean_born_charges_e": {"Al": 2.67, "B": 2.13, "Ca": 2.36, "O": -1.77, "Si": 3.03}}, "notes_on_the_results": {"caution": ["In these cells, as last relaxed in r²SCAN+rVV10 by our DFT code, boron has only two neighbours within 2 Å at 1 of 34 sites. The learned potential's fast quench often leaves such atoms, which a real glass needn't have. In r²SCAN+rVV10, cells with them typically have a harmonic mode at 1,800 to 2,100 cm⁻¹, which cells without them lack."]}, "run_times": ["r²SCAN+rVV10 relaxation, perturbation theory with a field and Allen–Feldman sums in our DFT code, 6 runs (96 to 101 atoms): 363 to 447 s each on 16 vCPUs (AMD EPYC)."]}